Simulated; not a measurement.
{"formula": "MnPd2Zn", "space_group": "I4/mmm", "property": "electric field gradients and quadrupole couplings", "method": {"name": "r²SCAN", "program": "our DFT code", "known_error": "In our tests on 74 crystals, none a known magnet or with a U, 83 quadrupole couplings lay typically 10% from the measured ones, but small ones can be far off, and in four salts with nearly degenerate d orbitals Fe's Mössbauer splittings were mostly 1.6 to 3 times too large."}, "notes": ["The gradients are for atoms at rest. Vzz is the tensor's principal value of largest size. A coupling is the size of eQVzz/h, for the isotope's tabulated quadrupole moment Q (Stone, IAEA, INDC(NDS)-0833, 2021).", "The gradient at Pd is what is left of large parts that cancel. In our repeats of gradients over 0.3 × 10²¹ V/m² that passed our other checks, our DFT code's and VASP's sizes differed by over a quarter at 3 of 36 sites of Pd and 12 of 55 of Pt.", "The gradients are those of the magnetic state, whose order, uneven filling of the orbitals or slight distortion can give a site a gradient or an asymmetry that the structure's symmetry forbids. Where it makes a site's atoms differ, the largest is given. An NQR line leaves out the hyperfine field of that order, which would split it.", "The remaining notes are on the crystal's structure and ground state.", "r²SCAN can give a metal moments that are too large, or that the real one lacks, and can choose the wrong order."], "caution": "Some of these results are doubtful; see the notes after them.", "values": {"sites": {"Mn": {"Vzz_1e21_V_per_m2": -1.52, "asymmetry": 0.0, "Vzz_axis": "along c", "isotope": "55Mn", "quadrupole_coupling_size_MHz": 12.1, "highest_NQR_line_MHz": 3.64}, "Pd": {"Vzz_1e21_V_per_m2": 4.81, "asymmetry": 0.0, "isotope": "105Pd", "quadrupole_coupling_size_MHz": 76.7, "highest_NQR_line_MHz": 23.0}, "Zn": {"Vzz_1e21_V_per_m2": -1.26, "asymmetry": 0.0, "isotope": "67Zn", "quadrupole_coupling_size_MHz": 3.72, "highest_NQR_line_MHz": 1.12}}}, "structure": {"cell": {"a": 4.063, "c": 6.955}, "sites": [["Mn", "2a", 0, 0, 0], ["Pd", "4d", 0, 0.5, 0.25], ["Zn", "2b", 0, 0, 0.5]], "relaxed_in": "r²SCAN", "starting_structure": "a calculated one from the Open Quantum Materials Database"}, "ground_state": {"method": "r²SCAN", "program": "our DFT code", "energy_above_hull_meV_per_atom": 4, "magnetic_order": "antiferromagnetic"}, "notes_on_the_results": {"notes": ["By Löwdin's projections, Mn's d orbitals hold 5.47 electrons, and dxy + dx²−y² − (dxz + dyz)/2 − dz² is −0.01, with z along the axis of Vzz. These counts move charge from anions to cations, so they compare only between sites with like neighbours, and to about 0.03 electron. A positive imbalance makes Vzz more positive, but uneven p orbitals, which aren't counted, often outweigh it.", "At Pd and Zn, a coarser mesh of k-points may change the gradient by up to a quarter, or by 0.04 × 10²¹ V/m² where it is small."]}, "run_times": {"this_property": ["Our DFT code, r²SCAN single point with electric field gradients, 2 runs (8 atoms, spin-polarised): 20 s (1,536 k-points) and 34 s (3,468 k-points) on 16 vCPUs (AMD EPYC).", "Our DFT code, r²SCAN single point (8 atoms, 720 k-points, spin-polarised): 33 s on 4 vCPUs (AMD EPYC).", "Together these used 17 vCPU-minutes."]}}